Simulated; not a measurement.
{"what": "Modifying a surface, as before an etch: O replaced by 2 F, on fluorinated anatase TiO₂(001), with 4.7 terminal F per nm²", "coverage": "2 exchanges in the cell, which is 1.6 per nm², or 2/9 for each (1×1) cell of the unreconstructed face", "series": "The coverage changes, through 1, 2, 3, 4 and 6 in the cell.", "method": "Plane-wave PAW DFT in our DFT code, with a smooth cutoff centred on 570 eV, a Γ-centred 2×2 mesh, a dipole correction, and Gaussian smearing of 0.02 eV, extrapolated to zero. Slabs and gases were relaxed in r²SCAN+rVV10. RPBE, rev-vdW-DF2 and HSE06 are single points on the r²SCAN+rVV10 structures and lattice, and of those only rev-vdW-DF2 has dispersion. The cell keeps the untreated lattice, so a modified layer can be strained. Energies have no zero-point, thermal or spin–orbit terms, and none is a barrier. Each slab's energy had a search for lower electronic states, spin-polarised ones included (a lighter one in HSE06). Each gas is the lowest of a few shapes, in each functional's own lowest spin, which needn't be the measured ground state.", "starting_surface": "Ti₃₆F₁₂O₆₆, over 128.3 Å². The slab was cut from the bulk crystal, with 4 trilayers, of which the lowest 2 are held. In every third row of its Ti–O–Ti bridges each O was exchanged for two F, at places that were sought with the learned potential PET-MAD and ranked in r²SCAN+rVV10. Its back has the same ending, which is held too. The spacing of the opened rows is this cell's, and the slab leaves out the real clean face's reconstruction.", "search": "Basin hopping with short anneals, on the learned potentials PET-MAD-XS and PET-MAD-S (1.6), which have no spin, tried 5,293 structures, with the added atoms on the surface, in its bonds and beneath it. From the lowest, 200 more were tried on another learned potential. The surface's own atoms could move, but none was added or lost beyond the exchange, which fixes only the net composition. A structure didn't count if a molecule had come off, if two like added atoms had bonded, if one lay among the held atoms, or if it stood over 6 Å above the starting top. DFT calculated 19 of them and relaxed 17, with PET-MAD-S choosing the optimiser's steps. The lowest in this cell needn't be the real surface's form, nor one that it can reach.", "known_errors": "This surface's values haven't been checked against measurements. On elemental metals, r²SCAN+rVV10 overbound 14 measured adatoms by a mean 12% of their bonds (0.41 eV), and RPBE erred by 5%. Against nine measured enthalpies of reactions among main-group gases, the bare electronic energies were off by a mean 2% (0.16 eV) in r²SCAN+rVV10, 8% in RPBE, 5% in rev-vdW-DF2 and 2% in HSE06. Against four of tungsten's fluorides, which also lack spin–orbit coupling, r²SCAN+rVV10 overbound by a mean 7% (0.9 eV). Removal energies haven't been checked against measurements, and aren't etch rates. They can jump by several eV between coverages, with how well the hole heals. Of about 1,600 whose remaining atoms another calculation also reached, a fifth were over 10% lower with the rest in its lowest known form. RPBE's removal energies can be far below the others'. In one test each on Si, TiN and HfO₂, relaxing the slabs in RPBE at its own volume raised them by 1, 5 and 19% (up to 0.65 eV), which closed under a fifth of that difference. A second search, twice as hard and from another seed, ended over 0.05 eV a cell above or below the first in 3 of 78 plain overlayers, and in 33 of 76 rebuilt layers. Those 33 differed by a median 3% of the mean reaction energy (0.04 eV), and four by over 10%. On the same structures and one k-point, VASP differed from our DFT code by a mean 0.7% in both 173 reaction energies (0.01 eV) and 100 removal energies (0.03 eV). Lower structures can still have been missed. A rebuilt layer's shift of levels depends on the structure that its search ended in, which all the methods share. In 76 such layers a second search moved it by a mean 22% (0.24 eV) in r²SCAN+rVV10, and by up to 2 eV, with a change of sign. It moved 78 plain overlayers' shifts by a mean 4%, and seven of those by 0.05 to 0.5 eV.", "lowest_structure_in_r²SCAN+rVV10": "Back bonds broken in the cell, besides those of the atoms that were exchanged: 1. Added atoms that lie beneath a neighbour: 0. New bonds among the surface's own atoms: 1 Ti–O. A structure with no broken back bond, and no added atom beneath a neighbour, is within 0.01 eV for each added atom, which is too near to rank.", "reaction_energies_eV (negative is downhill)": [{"reaction": "O(surface) + 2 HF(g) → 2 F(surface) + H₂O(g)", "mean_from_the_starting_surface": {"r²SCAN+rVV10": -1.55, "RPBE": -0.78, "rev-vdW-DF2": -1.26, "HSE06": -1.13}, "methods_on_its_sign": "they agree", "mean_from_1_to_2_in_the_cell": {"r²SCAN+rVV10": -1.53, "RPBE": -0.71, "rev-vdW-DF2": -1.22, "HSE06": -1.11}}, {"reaction": "O(surface) + F₂(g) → 2 F(surface) + 1/2 O₂(g)", "mean_from_the_starting_surface": {"r²SCAN+rVV10": -4.69, "RPBE": -3.81, "rev-vdW-DF2": -4.26, "HSE06": -4.33}, "methods_on_its_sign": "they agree"}], "taking_off_an_atom": {"about": "The energy to take one atom of the surface into the gas, alone or with ligands from within 5 Å. PET-MAD-S ranked up to 12 unlike atoms that have enough within that reach, mostly with only their own and the nearest others, and DFT relaxed what the easiest of those left behind. That had no further search, so each value is an upper bound on its reaction's energy in this cell. A lone atom was taken from a modified site. Bonds and moves are net changes, since a like atom can drop into the hole. Only these products were tried.", "from_this_surface": [{"leaves_as": "TiF₄(g)", "its_unpaired_electrons_in_r²SCAN+rVV10": 0, "energy_eV": {"r²SCAN+rVV10": 5.03, "RPBE": 2.55, "rev-vdW-DF2": 4.22, "HSE06": 4.12}, "methods_on_the_sign": "they agree", "bonds_cut": {"Ti–O": 3, "Ti–F": 3}, "its_ligands": "It had 3 of its 4 ligands, and took 1 from other atoms.", "atoms_tried": 9, "largest_move_of_the_rest_Å": 0.41}]}, "the_modified_layer": {"about": "All in r²SCAN+rVV10, as means over each group. For the surface's own atoms, two numbers are the values before and after the modification. Bonds are judged by distance. A back bond joins two of the starting surface's atoms, other than H and terminal groups, and counts as broken once it's 25% longer or another atom has gone into it. ICOHP (more negative for a stronger covalent bond, and not a bond energy) and the bond order ICOBI come from our DFT code's own, still provisional projection, and compare only between bonds of the same elements. Bader's charges are left out where their basins are in doubt. Löwdin's depend on the projection, and show only trends. The starting surface already has atoms like the added ones, so which count as added, here and in the structure, goes only by matching their places, and differs from the net change. That also counts any contact that has only slipped across our limit for a bond, with hardly a move.", "added_atoms": [{"atoms": "2 F, bonded to 2 Ti", "height_over_those_Å": -0.26, "Bader_charge_e": -0.71, "Löwdin_charge_e": -0.47, "F–Ti": {"length_Å": 1.996, "range_Å": [1.86, 2.13], "ICOHP_eV": -3.28, "ICOBI": 0.4}}, {"atoms": "2 F, bonded to 1 Ti", "height_over_those_Å": 1.72, "Bader_charge_e": -0.59, "Löwdin_charge_e": -0.37, "F–Ti": {"length_Å": 1.753, "ICOHP_eV": -6.45, "ICOBI": 0.96}}], "net_change_in_the_count_of_F_atoms, by_their_bonds_to_atoms_other_than_H": {"F with 2": 4}, "lowest_and_highest_added_atom_over_the_starting_top_Å": [-1.66, 0.33], "mean_distance_to_the_nearest_like_added_atom_Å": {"F": 2.59}, "the_surface's_atoms": [{"atoms": "2 Ti, bonded to 1 F of the added atoms", "rise_Å": 0.04, "Bader_charge_e": [2.35, 2.43], "change_of_Löwdin_charge_e": 0.06, "back_bonds_an_atom": {"before": 4.0, "kept": 3.0, "lost_in_the_exchange": 1.0, "new": {"O": 0.5}}, "kept_back_bonds": {"to": "O", "length_Å": [1.975, 1.997], "ICOHP_eV": [-3.84, -3.67], "ICOBI": [0.561, 0.543]}}, {"atoms": "2 Ti, bonded to 2 F of the added atoms", "rise_Å": 0.21, "Bader_charge_e": [2.32, 2.43], "change_of_Löwdin_charge_e": 0.11, "back_bonds_an_atom": {"before": 5.0, "kept": 3.5, "broken": 0.5, "lost_in_the_exchange": 1.0}, "kept_back_bonds": {"to": "O", "length_Å": [1.904, 1.967], "ICOHP_eV": [-4.57, -4.06], "ICOBI": [0.67, 0.61]}}], "broken_back_bonds_in_the_cell": 1}, "levels_eV": {"about": "The edges are the highest filled and lowest empty levels on the mesh, from the vacuum over the top face. The whole slab's are often states of its untreated back, so the upper half's take only levels with a third or more of their weight above about the starting slab's middle, and can jump by 1 eV or more as a level crosses that share. They are a thin slab's, which may be surface states, and aren't the bulk's ionisation energy or electron affinity.", "edges": {"r²SCAN+rVV10": {"before": {"whole_slab": [-8.92, -6.04], "upper_half": [-8.92, -6.04]}, "after": {"whole_slab": [-8.91, -6.11], "upper_half": [-8.91, -6.11]}}, "HSE06": {"before": {"whole_slab": [-9.75, -5.72], "upper_half": [-9.75, -5.72]}, "after": {"whole_slab": [-9.72, -5.79], "upper_half": [-9.72, -5.79]}}}, "rise_of_the_vacuum_level_over_the_held_atoms'_potential": {"r²SCAN+rVV10": 0.06, "RPBE": 0.08, "rev-vdW-DF2": 0.08, "HSE06": 0.05}}, "other_structures": {"others_that_r²SCAN+rVV10_relaxed_to_within_0.01_to_0.2_eV_a_cell": 6, "some_with_other_sites_or_bonds (which needn't be the next lowest)": [{"r²SCAN+rVV10_energy_above_this_one_eV_a_cell": 0.03, "added_atoms": "2 F bonded to 1 Ti; 2 F bonded to 2 Ti. Broken bonds of the surface's own: 0."}]}, "structure": {"about": "Relaxed in r²SCAN+rVV10, in Cartesian Å, and without its 57 deepest atoms.", "cell": [[11.325, 0.0, 0.0], [0.0, 11.325, 0.0], [0.0, 0.0, 30.0]], "added": ["F 3.74 1.64 12.45", "F 7.57 2.08 12.42", "F 3.77 11.25 10.46", "F 7.56 3.71 10.45"], "others": ["F 7.51 5.42 12.44", "F 3.81 9.62 12.43", "F 11.28 8.84 12.21", "F 0.06 6.23 12.08", "O 11.27 3.53 11.19", "O 0.04 0.11 11.15", "O 3.71 7.33 11.00", "F 3.84 3.79 10.99", "O 7.50 11.14 10.97", "F 7.58 7.54 10.95", "Ti 3.74 9.13 10.74", "Ti 7.53 1.61 10.73", "Ti 3.79 1.78 10.70", "Ti 0.02 9.73 10.70", "Ti 7.57 5.56 10.70", "Ti 11.31 5.21 10.66", "Ti 11.31 1.83 10.47", "Ti 7.54 9.43 10.41", "Ti 3.77 5.65 10.40", "O 1.87 9.33 10.26", "O 5.64 1.83 10.26", "O 9.42 5.59 10.24", "O 9.46 9.35 10.22", "O 1.93 1.90 10.22", "O 5.63 9.25 10.22", "O 9.40 1.77 10.21", "O 5.70 5.60 10.20", "O 1.87 5.44 10.19", "O 0.02 9.49 8.68", "O 11.30 5.54 8.67", "O 11.32 1.87 8.63", "O 3.74 9.25 8.63", "O 7.52 1.73 8.61", "O 3.79 1.97 8.61", "O 7.58 5.74 8.60", "O 7.55 9.44 8.60", "O 3.77 5.68 8.58", "Ti 1.89 9.38 8.26", "Ti 5.66 1.87 8.25", "Ti 9.33 1.86 8.25", "Ti 5.54 9.38 8.24", "Ti 1.97 1.87 8.24", "Ti 9.53 9.38 8.24", "Ti 9.42 5.62 8.23", "Ti 1.80 5.61 8.22", "Ti 5.76 5.64 8.21", "O 1.94 11.29 7.88", "O 5.56 11.27 7.87", "O 9.46 11.28 7.85", "O 9.37 3.74 7.83", "O 1.78 7.49 7.82", "O 5.73 3.76 7.82", "O 9.52 7.51 7.82", "O 5.68 7.50 7.80", "O 1.88 3.75 7.80"]}, "second_code": {"method": "r²SCAN+rVV10 single points on the same structures, in our DFT code and in VASP (600 eV), in eV. Both use one k-point, so they compare the codes and aren't converged values.", "O(surface) + 2 HF(g) → 2 F(surface) + H₂O(g)": {"our DFT code": -1.56, "VASP": -1.55}, "taking off TiF₄(g)": {"our DFT code": 5.05, "VASP": 5.04}}, "run_times": ["r²SCAN+rVV10 relaxation of the starting surface in our DFT code, with other functionals' single points (114 atoms): 867 s on 16 vCPUs (AMD EPYC).", "r²SCAN+rVV10 relaxations of a gas in our DFT code, with other functionals' single points, 5 runs (2 to 5 atoms): 143 to 1,851 s each on 8 vCPUs (AMD EPYC).", "relaxations with the treatment undone, on the learned potential PET-MAD-S (1.6): 131 s on 16 vCPUs (AMD EPYC).", "HSE06 single points in our DFT code, from r²SCAN+rVV10's states (114 atoms): 2,371 s on 32 vCPUs (Intel Xeon).", "basin hopping on the learned potentials PET-MAD-XS and PET-MAD-S (1.6), 2 runs (116 atoms): 1,346 to 1,698 s each on 16 vCPUs (AMD EPYC).", "relaxations with a learned potential, and not DFT (116 atoms): 9 s on one shared H100.", "r²SCAN+rVV10 relaxations of a coverage's candidates in our DFT code, with other functionals' single points (116 atoms): 4,759 s on 16 vCPUs (Intel Xeon).", "r²SCAN+rVV10 relaxations of the surfaces that products leave behind, in our DFT code, with other functionals' single points (111 atoms): 2,344 s on 16 vCPUs (Intel Xeon).", "HSE06 single points in our DFT code, from r²SCAN+rVV10's states (116 atoms): 94 s on one H100.", "single point with r²SCAN+rVV10 in our DFT code, 3 runs (111 to 116 atoms): 92 to 285 s each on 16 vCPUs (Intel Xeon)."]}